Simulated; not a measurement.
{"formula": "Na2Te", "space_group": "Fm-3m", "property": "the gap and the moments in a hybrid functional", "method": {"name": "a hybrid functional, starting from the crystal as relaxed in r²SCAN+rVV10", "program": "dft", "settings": {"hybrid": "r2SCAN0"}, "run_in": "r²SCAN0", "as_run": ["The DFT code calculated the crystal as relaxed in r²SCAN+rVV10, with no atom moved, in r²SCAN0, which has 25% exact exchange at every range, with the rest of exchange and correlation from r²SCAN."], "in_general": "Bands and any moments are made self-consistent in the hybrid from the ground state's magnetic order, with atoms held and without spin–orbit coupling. The less a crystal screens, the more exact exchange it needs. In our tests against 125 nonmagnetic solids' measured gaps, HSE06 was mostly nearer where PBE0 gave under 5 eV, which averaged 0.5 too wide. PBE0 was nearer above. Beyond 6.5 eV both fell short. The DFT code gives the levels and the moments, and our own scripts find the band edges among them.", "caveats": ["Spin–orbit coupling, which is left out, may narrow this gap. In our tests on 257 tellurides, pooled over methods from PBE and r²SCAN to hybrids and G₀W₀, it took 0.2 eV off the gap in the median, and up to 0.6."]}, "notes": ["The DFT code calculated the crystal as relaxed in r²SCAN+rVV10, with no atom moved, in r²SCAN0, which has 25% exact exchange at every range, with the rest of exchange and correlation from r²SCAN."], "structure": {"cell": {"a": 7.239}, "sites": [["Na", "8c", 0.25, 0.25, 0.25], ["Te", "4a", 0, 0, 0]], "relaxed_in": "r²SCAN+rVV10", "starting_structure": "a measured one from the Crystallography Open Database"}, "values": {"band_gap_by_r²SCAN0_in_eV": 3.89}, "notes_on_the_results": {"notes": ["Band gap (r²SCAN0): 3.89 eV, direct, at Γ. Spin–orbit coupling, which is left out, may narrow this gap. In our tests on 257 tellurides, pooled over methods from PBE and r²SCAN to hybrids and G₀W₀, it took 0.2 eV off the gap in the median, and up to 0.6. r²SCAN+rVV10's own gap is 2.64 eV, and direct."]}, "run_times": {"this_calculation": ["r²SCAN0 single point with band energies (3 atoms, 5×5×5 k-mesh, bands at 2 k-points): 17 s on 16 vCPUs (Intel Xeon)."]}}